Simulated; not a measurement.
{"formula": "Li5MnO4", "space_group": "P-1", "property": "electric field gradients and quadrupole couplings", "method": {"name": "r²SCAN+U (U = 1.7 eV on Mn)", "program": "dft", "known_error": "In our tests on 74 crystals, none a known magnet or with a U, 83 quadrupole couplings lay typically 10% from the measured ones, but small ones can be far off, and in four salts with nearly degenerate d orbitals Fe's Mössbauer splittings were mostly 1.6 to 3 times too large."}, "notes": ["The gradients are for atoms at rest. Vzz is the tensor's principal value of largest size. A coupling is the size of eQVzz/h, for the isotope's tabulated quadrupole moment Q (Stone, IAEA, INDC(NDS)-0833, 2021). A site's number counts its element's sites in the structure's order.", "The gradients are those of the magnetic state, whose order, uneven filling of the orbitals or slight distortion can give a site a gradient or an asymmetry that the structure's symmetry forbids. Where it makes a site's atoms differ, the largest is given. An NQR line leaves out the hyperfine field of that order, which would split it.", "The remaining notes are on the crystal's structure and ground state.", "In our tests on oxides, the gap in r²SCAN with a U missed measured ones by 0.5 eV on average, and was about as often too wide as too narrow.", "r²SCAN+U can choose the wrong magnetic order, or give one to a crystal that really has none."], "caution": "Some of these results are doubtful; see the notes after them.", "values": {"sites": {"Li1": {"Vzz_1e21_V_per_m2": 0.32, "asymmetry": 0.52, "isotope": "7Li", "quadrupole_coupling_size_MHz": 0.312, "highest_NQR_line_MHz": 0.163}, "Li2": {"Vzz_1e21_V_per_m2": -0.123, "asymmetry": 0.94, "isotope": "7Li", "quadrupole_coupling_size_MHz": 0.118, "highest_NQR_line_MHz": 0.067}, "Li3": {"Vzz_1e21_V_per_m2": 0.12, "asymmetry": 0.81, "isotope": "7Li", "quadrupole_coupling_size_MHz": 0.116, "highest_NQR_line_MHz": 0.064}, "Mn": {"Vzz_1e21_V_per_m2": 5.98, "asymmetry": 0.11, "Vzz_axis": "at 90° to its shortest bond (to O)", "isotope": "55Mn", "quadrupole_coupling_size_MHz": 47.7, "highest_NQR_line_MHz": 14.3}, "O1": {"Vzz_1e21_V_per_m2": -4.93, "asymmetry": 0.77, "isotope": "17O", "quadrupole_coupling_size_MHz": 3.05, "highest_NQR_line_MHz": 0.839}, "O2": {"Vzz_1e21_V_per_m2": 5.22, "asymmetry": 0.5, "isotope": "17O", "quadrupole_coupling_size_MHz": 3.23, "highest_NQR_line_MHz": 0.929}}}, "structure": {"cell": {"a": 3.26, "b": 5.099, "c": 5.218, "alpha": 85.23, "beta": 82.85, "gamma": 83.74}, "sites": [["Li", "1a", 0, 0, 0], ["Li", "2i", 0.0091, 0.6247, 0.671], ["Li", "2i", 0.4816, 0.6562, 0.1549], ["Mn", "1f", 0.5, 0, 0.5], ["O", "2i", 0.0627, 0.2335, 0.6731], ["O", "2i", 0.4657, 0.7498, 0.8006]], "relaxed_in": "r²SCAN+U (U = 1.7 eV on Mn)", "starting_structure": "a guess, made by putting other elements into another crystal's structure, and relaxing or resizing it with learned potentials"}, "ground_state": {"method": "r²SCAN+U", "program": "dft", "energy_above_hull_meV_per_atom": 14, "magnetic_order": "antiferromagnetic"}, "notes_on_the_results": {"notes": ["By Löwdin's projections, Mn's d orbitals hold 5.10 electrons, and dxy + dx²−y² − (dxz + dyz)/2 − dz² is −0.32, with z along the axis of Vzz. These counts move charge from anions to cations, so they compare only between sites with like neighbours, and to about 0.03 electron. A positive imbalance makes Vzz more positive, but uneven p orbitals, which aren't counted, often outweigh it.", "Where the asymmetry is near 1, Vzz's sign and axis say little.", "The remaining notes are on the crystal's structure and ground state.", "The electrons with a U may settle in several states, and this is the lowest that a search found in this cell."]}, "run_times": {"this_property": ["r²SCAN+U single point with electric field gradients (20 atoms, 240 k-points, spin-polarised): 30 s on 16 vCPUs (Intel Xeon).", "r²SCAN+U single point (20 atoms, 240 k-points, spin-polarised): 39 s on 16 vCPUs (Intel Xeon).", "Together these used 18 vCPU-minutes."]}}